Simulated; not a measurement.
{"formula": "ZrNb2N", "space_group": "P4/nmm", "property": "Bader charges", "method": {"name": "r²SCAN, with Bader's analysis of the density", "program": "our DFT code", "known_error": "In our tests on over 100 crystals, our DFT code's and VASP's mean charges of an element differed by 0.01 e in the median, and by about 0.3 e at most, in perchlorates, where our DFT code's match a calculation with all the electrons."}, "notes": ["Sites are numbered by element in the order of the structure's list, and are given only where an element's atoms differ by 0.05 e or more.", "A Bader charge is not an oxidation state: in a salt it's usually smaller, and in an alloy it also counts how the atoms share the space.", "Our own script averages the atoms' charges, and gives any maximum of the density on a bond between two like atoms of a non-metal or metalloid to those atoms.", "Electrons between the atoms, as in an electride, count as an atom's unless the density has a maximum there."], "values": {"mean_charges_e": {"Zr": 1.79, "Nb": 0.06, "N": -1.92}, "charges_of_unlike_sites_e": {"Nb1": -0.02, "Nb2": 0.15}, "mean_basin_volumes_Å3": {"Zr": 12.7, "Nb": 18.2, "N": 12.3}}, "structure": {"origin_choice": 2, "cell": {"a": 3.314, "c": 11.199}, "sites": [["Zr", "2c", 0.25, 0.25, 0.0996], ["Nb", "2c", 0.25, 0.25, 0.4256], ["Nb", "2c", 0.25, 0.25, 0.7119], ["N", "2c", 0.25, 0.25, 0.9022]], "relaxed_in": "r²SCAN", "starting_structure": "a calculated one from the Alexandria database"}, "ground_state": {"method": "r²SCAN", "program": "our DFT code", "energy_above_hull_meV_per_atom": 50, "magnetic_order": "none"}, "run_times": {"this_property": ["Our DFT code, r²SCAN single point with Bader charges (8 atoms, 726 k-points): 23 s on 4 vCPUs (AMD EPYC)."]}}